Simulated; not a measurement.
{"fragment": "Ti(CH3CH(CH3)O)2", "formula": "TiC6H14O2", "face": "TiN(100)", "about": "Part of a network of reactions for the thermal atomic layer deposition of TiN on itself. The slab was cut from the crystal at rev-vdW-DF2's lattice (a = 4.230 Å), and is 6.4 Å thick, with its lowest 50% of atoms held and N and Ti outermost. In rev-vdW-DF2 it had the lowest surface energy of 6 endings with the film's own formula, of 6 low-index faces that aren't polar, each in its smallest cell. In rev-vdW-DF2's tests of this slab with Cl, CO and an adatom, a finer k-mesh than the energies' moved an energy of adsorption by up to 0.03 eV (1.4%), a wider cell (where the site was the same) by 0.010 eV (0.5%), and more held layers by 0.12 eV (6.2%), where the percentages are of those energies' mean size. Its low work function can bring the program's warning of density in the vacuum, but 7.5 Å more vacuum moved the energies of NH₃, NH₂ and Br by under 0.001 eV (0.1% of their binding). Vibrations are taken on a rigid slab, so by the reduced mass the stretch of a bond to one of its N, other than H's, can be a quarter or more too low.", "method": "Plane-wave PAW DFT. rev-vdW-DF2 made the structures and vibrations, from starts that learned potentials proposed, and r²SCAN+rVV10, optB88-vdW and RPBE are single points on those structures. optB88-vdW is close kin to rev-vdW-DF2, so their agreement shows little, and RPBE has no dispersion, so it binds large fragments too weakly. A star marks what is adsorbed. Each fragment is alone in its cell on a clean face, where a film that grows is crowded and rough. Energies are electronic, with no zero-point energy unless they say so. The slab is Ti48N48, with its lowest 48 atoms held, in a cell of 1.07 nm² by 25 Å, with a dipole correction. Its k-mesh is 2×2 shifted for structures and 3×3 for energies, which are extrapolated from a Gaussian smearing of 0.2 eV. Each energy had a search for lower electronic states. rev-vdW-DF2's also tested for a magnet, and the other methods have spin only where it found one. Free molecules and solids were relaxed in rev-vdW-DF2 too, in cells and meshes of their own, and each method has one cutoff for them and the slab. Atoms count as bonded within 1.22 times the sum of their covalent radii plus 0.1 Å, and hollows of different stacking aren't told apart. Wavenumbers are with the slab held still, so by the reduced mass the stretch of a bond to one of its atoms is too low, by up to about half where that atom is much the lighter.", "search": "The learned potential PET-MAD relaxed 112 starts, which were made by docking it at random sites. It then tried 96 changes to the lowest. Another learned potential relaxed 144 more starts. DFT relaxed 5 of the proposed structures.", "known_errors": ["Against 9 binding energies of H, O and small molecules on Ru, Rh and Ir, derived from measurements, the mean absolute error was 0.33 eV (29% of the mean size) in rev-vdW-DF2, 0.49 (43%) in r²SCAN+rVV10, 0.33 (29%) in optB88-vdW and 0.29 (25%) in RPBE. In rev-vdW-DF2, all of them were too strong. RPBE's error is mostly that of NH₃ and two alkanes, which it binds too weakly or not at all. In rev-vdW-DF2, 7 differences between them of over 0.2 eV (0.61 on average) were 25% off, and 100% had the right sign. So rev-vdW-DF2 missed our pass mark (0.2 eV and 25%, with differences under 50% off and 85% right in sign). Trends between faces are barely tested. No measured case had a halogen, a precursor or a large ligand, or was on Mo or a compound.", "In all 26 whole reactions that were checked against tabulated enthalpies (of metal halides, carbonyls and RuO₄), all four methods put the way from the gaseous precursor to the film too far uphill, by a mean 1.6 to 1.9 eV a molecule (47% to 57% of the mean size). Their spread doesn't show this error, and how it's shared among the steps is unknown.", "A random 75 early fragments were searched again, about three times as hard and from another seed. In rev-vdW-DF2 that found a state over 0.1 eV lower (3% of a mean formation energy) in 6 of them, by at most 0.8 eV. The larger ones among them had had about 50 to 65 starts on PET-MAD, where later ones have 112."], "formation_energy_eV": {"reaction": "Ti(solid) + 6 CH4(g) + 2 H2O(g) → Ti(CH3CH(CH3)O)2* + 7 H2(g)", "rev-vdW-DF2": 0.76, "r²SCAN+rVV10": 0.91, "optB88-vdW": 0.33, "RPBE": 3.57, "range": "3.24 eV, 233% of their mean size (0.58 eV without RPBE)", "signs": "agree"}, "in_rev-vdW-DF2": {"bonded": "Ti to 1 N and 4 Ti; O to 1 Ti (×2)", "bonds_to_the_slab_Å": {"Ti1–N(s)": [1.87], "Ti1–Ti(s)": [2.9, 2.91, 2.93, 2.96], "O12–Ti(s)": [2.21], "O23–Ti(s)": [2.21]}, "own_bonds_Å": {"C2–C6": 1.52, "C6–C8": 1.52, "Ti1–O12": 1.92, "C6–O12": 1.42, "C13–C17": 1.52, "C17–C19": 1.52, "Ti1–O23": 1.91, "C17–O23": 1.42}, "bader_charge_e": -0.1, "bader_charges_e": {"Ti1": 1.28, "C2": 0.02, "C6": 0.54, "C8": 0.01, "O12": -1.19, "C13": 0.03, "C17": 0.54, "C19": 0.01, "O23": -1.2}, "work_function_eV": {"clean": 3.17, "with_it": 2.72}, "d_band_centre_of_the_bonded_atoms_when_clean_eV": 0.79, "largest_move_of_a_slab_atom_Å": 0.14, "wavenumbers_cm-1": "31 41 55 59 74 85 106 133 145 152 182 194 227 233 264 275 307 352 356 406 410 474 490 519 553 830 830 890 894 911 911 955 966 1103 1112 1116 1118 1145 1148 1290 1295 1304 1306 1334 1335 1352 1352 1420 1422 1425 1428 1435 1438 1448 1451 2819 2835 2917 2923 2930 2933 2987 2990 2998 3000 3003 3005 3006 3013", "poses_and_their_eV_above_it_on_the_structures_mesh": [["Ti to 1 N and 4 Ti; O to 1 Ti (×2)", 0.0], ["Ti to 1 N and 4 Ti; O to 1 Ti (×2)", 0.02]], "structure_Å": "Ti1 0.00 0.00 1.85; C2 -1.13 3.68 3.49; H3 -1.63 4.11 2.61; H4 -0.85 4.51 4.16; H5 -1.83 3.02 4.01; C6 0.10 2.90 3.05; H7 0.79 3.59 2.51; C8 0.86 2.30 4.23; H9 1.75 1.75 3.87; H10 1.20 3.09 4.92; H11 0.21 1.61 4.79; O12 -0.28 1.87 2.15; C13 0.06 -3.80 3.48; H14 0.52 -4.50 4.20; H15 -0.83 -3.35 3.94; H16 -0.25 -4.38 2.60; C17 1.06 -2.72 3.08; H18 1.92 -3.20 2.57; C19 1.58 -1.93 4.27; H20 0.74 -1.44 4.80; H21 2.28 -1.15 3.93; H22 2.10 -2.59 4.98; O23 0.44 -1.84 2.14; Ti(s) 0.44 -2.16 -0.05; Ti(s) -0.42 2.16 -0.05; Ti(s) 2.19 0.44 -0.09; Ti(s) -2.16 -0.43 -0.09; N(s) 0.01 0.00 -0.02"}, "run_times": ["a search for a fragment's poses with the learned potential PET-MAD (119 atoms): 966 s on 16 vCPUs (Intel Xeon).", "relaxations with a learned potential, and not DFT (119 atoms): 34 s on one shared H100.", "rev-vdW-DF2 relaxation of a slab, 6 runs (96 to 119 atoms): 72 to 855 s each on 16 vCPUs (AMD EPYC, Intel Xeon).", "rev-vdW-DF2 single point on a slab, with a search for lower electronic states, 3 runs (96 to 119 atoms): 53 to 339 s each on 16 vCPUs (AMD EPYC, Intel Xeon).", "r²SCAN+rVV10 single point on a slab, with a search for lower electronic states, 2 runs (96 to 119 atoms): 141 to 172 s each on 16 vCPUs (AMD EPYC).", "optB88-vdW single point on a slab, with a search for lower electronic states, 2 runs (96 to 119 atoms): 53 to 69 s each on 16 vCPUs (AMD EPYC).", "RPBE single point on a slab, with a search for lower electronic states, 2 runs (96 to 119 atoms): 68 to 125 s each on 16 vCPUs (Intel Xeon).", "rev-vdW-DF2 force constants of an adsorbate by finite differences in the DFT code, 4 runs (119 atoms): 702 to 1,287 s each on 16 vCPUs (AMD EPYC, Intel Xeon)."]}